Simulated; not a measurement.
{"material": "amorphous Ti₀.₆Al₀.₄O₁.₃₁N₀.₃₃ on monolayer MoS₂", "family": "amorphous insulators on monolayer channels", "design": {"channel": "MoS2", "host": "Ti", "guest": "Al", "share": 0.4, "nitrogen": 0.2}, "what": "one cell of amorphous Ti₀.₆Al₀.₄O₁.₃₁N₀.₃₃", "formula": "Al17Ti26N15O55", "method": "Quenched from the melt with the learned potential PET-MAD, which also gave the vibrations, and relaxed with its cell in r²SCAN (our DFT code). The gap with vibrations is from one snapshot, so its difference from the gap at rest is noisy. A gap is at Γ. It passes over one filled level for every 20 anions, and up to as many empty ones that are spread over fewer than ten atoms. The optical permittivity is from r²SCAN in VASP.", "check_against_measurements": {"summary": "This method failed its check, against 20 barriers for holes by photoemission on MoS₂ and WS₂ of one or more layers. A change of insulator was 1.31 eV off (root mean square), where 0.5 was allowed and predicting no change gives 1.28. The values were 1.0 eV off, and the worst, one each of TiO₂ and ZnO, 2.5 eV. Three changes of channel on silica were 0.95 eV off, against 0.57. Six conduction edges by internal photoemission were from 0.4 eV too low to 1.4 eV too high. These figures are from before hydrogen was tethered to the anions in the melt. The channel's gap, which the barrier for electrons subtracts, is unchecked, as are the density, the permittivity and the bonds.", "properties": {}}, "caveats": ["By our own rule, a cell is partly crystallised if its cations' strongest Bragg peak is over half a perfect crystal's. Glassy ones have 0.15 to 0.4 of it, and some lie between.", "The hybrid's gaps of these glasses can miss those of real films by about 2 eV either way. Silica's is 9.9 eV against a measured 8.9 (Afanas'ev and Stesmans, 2000)."], "quench_ps": 14.7, "partly_crystallised": false, "density_g_cm3": 3.544, "optical_permittivity_zz": 5.051, "gap_ev": {"r2scan": 2.542, "hse06": 3.573, "dielectric_dependent_pbe0": 3.885, "dielectric_dependent_pbe0_with_vibrations": 3.726}, "cations": {"Al": {"anions_around": 4.647, "median_bond_angstrom": 1.84}, "Ti": {"anions_around": 5.731, "median_bond_angstrom": 1.987}}, "largest_force_left_ev_angstrom": 0.034, "structure_from_learned_potential": {"lattice_angstrom": [[10.967, 0.0, 0.0], [0.0, 10.967, 0.0], [0.0, 0.0, 10.967]], "sites_fractional": [["O", 0.4052, 0.4636, 0.8867], ["O", 0.8393, 0.8185, 0.5331], ["O", 0.0853, 0.7142, 0.5148], ["Ti", 0.8441, 0.2695, 0.2237], ["O", 0.3942, 0.3467, 0.4106], ["Ti", 0.202, 0.3449, 0.0905], ["Ti", 0.2664, 0.0503, 0.9737], ["O", 0.4745, 0.6766, 0.7508], ["Ti", 0.2002, 0.6519, 0.0814], ["Ti", 0.0169, 0.3033, 0.5547], ["O", 0.21, 0.3248, 0.2844], ["O", 0.1407, 0.194, 0.5134], ["N", 0.3077, 0.4823, 0.1208], ["N", 0.6852, 0.6496, 0.2844], ["O", 0.4552, 0.5884, 0.3089], ["Ti", 0.1555, 0.6978, 0.346], ["Al", 0.2845, 0.8501, 0.5849], ["Ti", 0.46, 0.1403, 0.1363], ["O", 0.991, 0.9554, 0.153], ["Ti", 0.3074, 0.4796, 0.3058], ["O", 0.5887, 0.71, 0.5152], ["Al", 0.4293, 0.5487, 0.027], ["Al", 0.9457, 0.0451, 0.0019], ["Ti", 0.3348, 0.6174, 0.8066], ["O", 0.6445, 0.9424, 0.4663], ["N", 0.5256, 0.2512, 0.9687], ["O", 0.8134, 0.5862, 0.4748], ["O", 0.2515, 0.8458, 0.4276], ["Al", 0.7131, 0.204, 0.601], ["O", 0.7199, 0.1804, 0.7665], ["N", 0.146, 0.5576, 0.2518], ["O", 0.5438, 0.781, 0.1499], ["Al", 0.7479, 0.6972, 0.5821], ["O", 0.6362, 0.3523, 0.6459], ["N", 0.7834, 0.3676, 0.093], ["O", 0.047, 0.3374, 0.7163], ["Ti", 0.1692, 0.5862, 0.5925], ["O", 0.9317, 0.1874, 0.8983], ["Al", 0.9765, 0.8116, 0.4594], ["N", 0.3624, 0.6991, 0.9815], ["O", 0.0292, 0.5758, 0.6921], ["Al", 0.8543, 0.0868, 0.7687], ["N", 0.0065, 0.9755, 0.4606], ["O", 0.4598, 0.8898, 0.345], ["O", 0.1929, 0.0555, 0.3021], ["Ti", 0.2999, 0.2095, 0.3994], ["Ti", 0.5455, 0.7296, 0.3429], ["Al", 0.5601, 0.2723, 0.3629], ["Al", 0.7695, 0.5397, 0.8396], ["N", 0.8539, 0.9597, 0.8822], ["O", 0.6697, 0.4197, 0.8762], ["O", 0.4612, 0.2107, 0.7527], ["Ti", 0.7532, 0.0028, 0.1761], ["O", 0.0103, 0.1099, 0.7016], ["Al", 0.6075, 0.2868, 0.8012], ["Ti", 0.6807, 0.6907, 0.1074], ["O", 0.6335, 0.4239, 0.4057], ["N", 0.0361, 0.3641, 0.1236], ["O", 0.8973, 0.4474, 0.2911], ["O", 0.3663, 0.9562, 0.8711], ["O", 0.5946, 0.1725, 0.4931], ["O", 0.2442, 0.7781, 0.2108], ["O", 0.8482, 0.1263, 0.112], ["O", 0.2111, 0.9752, 0.6531], ["Ti", 0.0794, 0.2068, 0.834], ["Al", 0.9452, 0.7893, 0.1519], ["O", 0.0632, 0.7321, 0.0582], ["O", 0.7139, 0.2244, 0.2981], ["O", 0.9838, 0.2153, 0.3236], ["N", 0.4422, 0.9202, 0.6173], ["O", 0.6026, 0.0498, 0.1374], ["Ti", 0.0811, 0.4891, 0.8179], ["O", 0.2591, 0.7156, 0.672], ["Al", 0.5877, 0.4993, 0.2628], ["O", 0.2438, 0.4922, 0.7134], ["Ti", 0.7365, 0.8392, 0.8681], ["O", 0.9198, 0.4938, 0.9001], ["O", 0.6902, 0.8041, 0.7078], ["Ti", 0.5052, 0.0197, 0.4635], ["O", 0.0697, 0.428, 0.4697], ["O", 0.8227, 0.0006, 0.3255], ["O", 0.2566, 0.1541, 0.8153], ["Ti", 0.3736, 0.2865, 0.8892], ["Ti", 0.3057, 0.9268, 0.2764], ["O", 0.7487, 0.5663, 0.6832], ["N", 0.3109, 0.206, 0.0472], ["Al", 0.8543, 0.6072, 0.3144], ["N", 0.5844, 0.5405, 0.0864], ["Ti", 0.913, 0.471, 0.0748], ["O", 0.5354, 0.3448, 0.2099], ["O", 0.1691, 0.3428, 0.9145], ["O", 0.3621, 0.1257, 0.541], ["O", 0.8614, 0.6272, 0.1375], ["O", 0.8394, 0.3105, 0.5443], ["Ti", 0.6239, 0.3748, 0.0426], ["Al", 0.8027, 0.9691, 0.4844], ["Ti", 0.4455, 0.8525, 0.005], ["Al", 0.5376, 0.7877, 0.654], ["O", 0.2617, 0.5815, 0.4446], ["Al", 0.0579, 0.4048, 0.2965], ["O", 0.1025, 0.0586, 0.9605], ["N", 0.3639, 0.9783, 0.1071], ["Ti", 0.0168, 0.0482, 0.3051], ["O", 0.1731, 0.5887, 0.9145], ["O", 0.5898, 0.8797, 0.929], ["O", 0.7867, 0.8456, 0.1124], ["Ti", 0.7329, 0.446, 0.5434], ["Al", 0.0939, 0.0509, 0.5785], ["O", 0.745, 0.6757, 0.9268], ["N", 0.975, 0.7374, 0.3117], ["Ti", 0.3668, 0.0644, 0.7008], ["N", 0.4324, 0.1324, 0.3108], ["O", 0.8064, 0.0708, 0.6035]]}, "structure_after_r2scan": {"lattice_angstrom": [[11.346, -0.254, -0.256], [-0.254, 10.63, -0.06], [-0.256, -0.06, 10.864]], "sites_fractional": [["O", 0.3984, 0.4611, 0.8944], ["O", 0.8364, 0.8208, 0.5306], ["O", 0.0891, 0.731, 0.5246], ["Ti", 0.8532, 0.2844, 0.2124], ["O", 0.369, 0.3709, 0.4296], ["Ti", 0.2019, 0.3461, 0.0951], ["Ti", 0.2701, 0.0517, 0.9671], ["O", 0.4701, 0.6664, 0.7506], ["Ti", 0.1875, 0.6425, 0.0919], ["Ti", 0.0195, 0.3007, 0.5428], ["O", 0.2072, 0.3288, 0.2793], ["O", 0.148, 0.2024, 0.5229], ["N", 0.2981, 0.492, 0.1233], ["N", 0.6795, 0.6558, 0.2934], ["O", 0.4532, 0.5914, 0.3117], ["Ti", 0.143, 0.7124, 0.3501], ["Al", 0.2811, 0.8437, 0.577], ["Ti", 0.4662, 0.1559, 0.1294], ["O", 0.0007, 0.9444, 0.1508], ["Ti", 0.3062, 0.4975, 0.3261], ["O", 0.5884, 0.6957, 0.5195], ["Al", 0.422, 0.5536, 0.0348], ["Al", 0.9551, 0.0345, 0.0052], ["Ti", 0.3311, 0.6242, 0.8093], ["O", 0.631, 0.9133, 0.4253], ["N", 0.5312, 0.2428, 0.9688], ["O", 0.8111, 0.5838, 0.4791], ["O", 0.2443, 0.8579, 0.4183], ["Al", 0.7236, 0.1943, 0.6035], ["O", 0.7262, 0.1639, 0.7693], ["N", 0.1489, 0.5646, 0.2614], ["O", 0.5479, 0.7924, 0.1577], ["Al", 0.7434, 0.6969, 0.584], ["O", 0.6459, 0.3369, 0.6452], ["N", 0.7879, 0.3839, 0.0899], ["O", 0.0399, 0.3284, 0.7105], ["Ti", 0.1594, 0.5854, 0.5946], ["O", 0.9406, 0.1765, 0.8959], ["Al", 0.9722, 0.8157, 0.4666], ["N", 0.3669, 0.7072, 0.9826], ["O", 0.0258, 0.5742, 0.6881], ["Al", 0.8613, 0.0727, 0.7669], ["N", 0.0263, 0.9785, 0.4515], ["O", 0.4376, 0.8926, 0.3375], ["O", 0.1947, 0.0722, 0.2922], ["Ti", 0.307, 0.2146, 0.3984], ["Ti", 0.5583, 0.7521, 0.3504], ["Al", 0.5918, 0.2505, 0.3473], ["Al", 0.7708, 0.5365, 0.8415], ["N", 0.8604, 0.9449, 0.8835], ["O", 0.6679, 0.4148, 0.8738], ["O", 0.4674, 0.2041, 0.7501], ["Ti", 0.7482, 0.0196, 0.1803], ["O", 0.0146, 0.0867, 0.7023], ["Al", 0.6149, 0.2693, 0.8004], ["Ti", 0.676, 0.6958, 0.1151], ["O", 0.6354, 0.411, 0.4016], ["N", 0.0366, 0.3843, 0.119], ["O", 0.9049, 0.4499, 0.2963], ["O", 0.3752, 0.9668, 0.8646], ["O", 0.6162, 0.1507, 0.482], ["O", 0.2136, 0.7903, 0.1966], ["O", 0.8661, 0.1238, 0.1146], ["O", 0.2213, 0.9731, 0.6502], ["Ti", 0.0821, 0.2001, 0.8315], ["Al", 0.9352, 0.7827, 0.1557], ["O", 0.0265, 0.6748, 0.0706], ["O", 0.7278, 0.2075, 0.2777], ["O", 0.9907, 0.2319, 0.3305], ["N", 0.4428, 0.911, 0.6095], ["O", 0.5975, 0.0527, 0.1349], ["Ti", 0.0782, 0.487, 0.8174], ["O", 0.2566, 0.7205, 0.6834], ["Al", 0.576, 0.5005, 0.27], ["O", 0.2314, 0.492, 0.718], ["Ti", 0.7315, 0.8355, 0.8714], ["O", 0.9183, 0.4947, 0.8934], ["O", 0.686, 0.8049, 0.7057], ["Ti", 0.4923, 0.018, 0.4541], ["O", 0.0782, 0.439, 0.4747], ["O", 0.8315, 0.9976, 0.3285], ["O", 0.2602, 0.1606, 0.8103], ["Ti", 0.3832, 0.2854, 0.8889], ["Ti", 0.2912, 0.9374, 0.2647], ["O", 0.7516, 0.5642, 0.6849], ["N", 0.3181, 0.2164, 0.0428], ["Al", 0.846, 0.6048, 0.3199], ["N", 0.575, 0.5419, 0.092], ["Ti", 0.9278, 0.4994, 0.068], ["O", 0.5428, 0.3326, 0.2033], ["O", 0.1541, 0.3423, 0.9175], ["O", 0.3697, 0.1186, 0.5307], ["O", 0.8354, 0.6302, 0.1497], ["O", 0.8412, 0.3072, 0.5436], ["Ti", 0.6297, 0.3815, 0.0414], ["Al", 0.7766, 0.9608, 0.4737], ["Ti", 0.4565, 0.8593, 0.015], ["Al", 0.5347, 0.7762, 0.653], ["O", 0.261, 0.606, 0.4558], ["Al", 0.0615, 0.4068, 0.2988], ["O", 0.1096, 0.0543, 0.9631], ["N", 0.3624, 0.9836, 0.1032], ["Ti", 0.0177, 0.0534, 0.3043], ["O", 0.1689, 0.5971, 0.9165], ["O", 0.5916, 0.8792, 0.9297], ["O", 0.7832, 0.8572, 0.1167], ["Ti", 0.737, 0.4387, 0.5459], ["Al", 0.106, 0.0523, 0.5821], ["O", 0.7426, 0.6711, 0.932], ["N", 0.9698, 0.7347, 0.3188], ["Ti", 0.3734, 0.055, 0.707], ["N", 0.44, 0.1476, 0.3132], ["O", 0.8075, 0.0582, 0.5998]]}, "run_times": ["r²SCAN and HSE06 on the channel in our DFT code, 2 runs (3 to 12 atoms): 8 to 30 s each on 16 vCPUs (AMD EPYC, Intel Xeon).", "melt, quench and vibrations of the glass with PET-MAD, 6 runs (113 atoms): 2,168 to 2,522 s each on 4 vCPUs (AMD EPYC).", "r²SCAN relaxation of the glass in our DFT code, 6 runs (113 atoms): 167 to 405 s each on 16 vCPUs (AMD EPYC).", "levels of the glass in our DFT code, once with HSE06 and twice with dielectric-dependent PBE0, 6 runs (113 atoms): 257 to 514 s each on 16 vCPUs (AMD EPYC).", "melt and quench of the film with PET-MAD, 16 runs (138 atoms): 1,453 to 4,272 s each on 4 vCPUs (AMD EPYC, Intel Xeon).", "relaxation of the sheet on the film with PET-MAD and D3, 16 runs (174 atoms): 277 to 660 s each on 4 vCPUs (AMD EPYC, Intel Xeon).", "r²SCAN+rVV10 relaxation of the stack in our DFT code, 16 runs (174 atoms): 69 to 223 s each on 16 vCPUs (AMD EPYC, Intel Xeon)."]}